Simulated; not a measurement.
{"formula": "Sr2CuRh3O8", "space_group": "Cm", "property": "electric field gradients and quadrupole couplings", "method": {"name": "r²SCAN+U (U = 3 eV on Cu)", "program": "dft", "known_error": "In our tests on 74 crystals, none a known magnet or with a U, 83 quadrupole couplings lay typically 10% from the measured ones, but small ones can be far off, and in four salts with nearly degenerate d orbitals Fe's Mössbauer splittings were mostly 1.6 to 3 times too large."}, "notes": ["The gradients are for atoms at rest. Vzz is the tensor's principal value of largest size. A coupling is the size of eQVzz/h, for the isotope's tabulated quadrupole moment Q (Stone, IAEA, INDC(NDS)-0833, 2021). A site's number counts its element's sites in the structure's order.", "The gradients are those of the magnetic state, whose order, uneven filling of the orbitals or slight distortion can give a site a gradient or an asymmetry that the structure's symmetry forbids. Where it makes a site's atoms differ, the largest is given. An NQR line leaves out the hyperfine field of that order, which would split it.", "The remaining notes are on the crystal's structure and ground state.", "r²SCAN+U can choose the wrong magnetic order, or give one to a crystal that really has none.", "Where Cu is beyond divalent, the gap and the moments can be false: r²SCAN with a U gave both to LaCuO₃, whose films are paramagnetic metals (Wang et al., arXiv:2504.07369, 2025).", "With a U, an order of the d orbitals can distort a crystal far more than it really does."], "caution": "Some of these results are doubtful; see the notes after them.", "structure": {"cell": {"a": 10.514, "b": 6.36, "c": 7.056, "beta": 126.29}, "sites": [["Sr", "2a", 0, 0, 0], ["Sr", "2a", 0.3567, 0, 0.0883], ["Cu", "2a", 0.5451, 0, 0.6684], ["Rh", "2a", 0.0055, 0, 0.495], ["Rh", "4b", 0.2559, 0.2522, 0.5013], ["O", "2a", 0.2468, 0, 0.6779], ["O", "2a", 0.2802, 0, 0.3446], ["O", "2a", 0.7303, 0, 0.6644], ["O", "2a", 0.7654, 0, 0.3237], ["O", "4b", 0.0018, 0.2166, 0.7023], ["O", "4b", 0.022, 0.2158, 0.3065]], "relaxed_in": "r²SCAN+U (U = 3 eV on Cu)", "starting_structure": "a calculated one from the Alexandria database"}, "values": {"sites": {"Sr1": {"Vzz_1e21_V_per_m2": -14.3, "asymmetry": 0.39, "isotope": "87Sr", "quadrupole_coupling_size_MHz": 105, "highest_NQR_line_MHz": 17.3}, "Sr2": {"Vzz_1e21_V_per_m2": -13.4, "asymmetry": 0.51, "isotope": "87Sr", "quadrupole_coupling_size_MHz": 98.6, "highest_NQR_line_MHz": 16.1}, "Cu": {"Vzz_1e21_V_per_m2": -7.47, "asymmetry": 0.02, "Vzz_axis": "at 84° to its shortest bond (to O)", "isotope": "63Cu", "quadrupole_coupling_size_MHz": 39.8, "highest_NQR_line_MHz": 19.9}, "Rh1": {"Vzz_1e21_V_per_m2": -8.57, "asymmetry": 0.02}, "Rh2": {"Vzz_1e21_V_per_m2": -4.07, "asymmetry": 0.65}, "O1": {"Vzz_1e21_V_per_m2": -5.01, "asymmetry": 0.27, "isotope": "17O", "quadrupole_coupling_size_MHz": 3.1, "highest_NQR_line_MHz": 0.917}, "O2": {"Vzz_1e21_V_per_m2": 6.7, "asymmetry": 0.95, "isotope": "17O", "quadrupole_coupling_size_MHz": 4.15, "highest_NQR_line_MHz": 1.11}, "O3": {"Vzz_1e21_V_per_m2": -8.47, "asymmetry": 0.15, "isotope": "17O", "quadrupole_coupling_size_MHz": 5.24, "highest_NQR_line_MHz": 1.57}, "O4": {"Vzz_1e21_V_per_m2": -5.96, "asymmetry": 0.12, "isotope": "17O", "quadrupole_coupling_size_MHz": 3.69, "highest_NQR_line_MHz": 1.1}, "O5": {"Vzz_1e21_V_per_m2": -4.81, "asymmetry": 0.25, "isotope": "17O", "quadrupole_coupling_size_MHz": 2.98, "highest_NQR_line_MHz": 0.883}, "O6": {"Vzz_1e21_V_per_m2": -7.41, "asymmetry": 0.76, "isotope": "17O", "quadrupole_coupling_size_MHz": 4.59, "highest_NQR_line_MHz": 1.26}}}, "ground_state": {"method": "r²SCAN+U", "program": "dft", "energy_above_hull_meV_per_atom": 83, "magnetic_order": "antiferromagnetic"}, "notes_on_the_results": {"notes": ["By Löwdin's projections, Cu's d orbitals hold 9.40 electrons, and dxy + dx²−y² − (dxz + dyz)/2 − dz² is −0.48, with z along the axis of Vzz. These counts move charge from anions to cations, so they compare only between sites with like neighbours, and to about 0.03 electron. A positive imbalance makes Vzz more positive, but uneven p orbitals, which aren't counted, often outweigh it.", "Where the asymmetry is near 1, Vzz's sign and axis say little.", "The remaining notes are on the crystal's structure and ground state.", "The crystal's relaxation began in space group R3m with 14 atoms in the primitive cell, and didn't keep that symmetry.", "The electrons with a U may settle in several states, and this is the lowest that a search found in this cell.", "The crystal has moments on Rh, which has no U, and in our tests on such compounds so narrow a gap in r²SCAN+U was typically a seventh of HSE06's.", "The ground state leaves out spin–orbit coupling, which is strong on Rh, and can change or remove the moments, and with them the order and any gap."]}, "run_times": {"this_property": ["r²SCAN+U single point with electric field gradients (28 atoms, 108 k-points, spin-polarised): 41 s on 16 vCPUs (AMD EPYC).", "r²SCAN+U single point (28 atoms, 108 k-points, spin-polarised): 45 s on 16 vCPUs (AMD EPYC).", "Together these used 23 vCPU-minutes."]}}